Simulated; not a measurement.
{"formula": "ZrTe5", "space_group": "Cmcm", "property": "relaxed structure and formation energy", "method": {"name": "r²SCAN+rVV10", "program": "dft", "known_error": "On layered crystals in our tests, it missed measured formation enthalpies by 0.08 eV per atom and volumes by 1.9% on average. Its competing phases and elements may have used any of our builds. Put on one zero, their energies agreed within 0.13 meV per atom in nine of ten, but about one magnetic run in fifty ended in another state."}, "notes": ["A learned potential took the relaxation's first steps, and DFT finished it. No distortion of lower symmetry was looked for, except any that an order of spins or orbitals brings, so the crystal may be unstable against one.", "The values with spin–orbit coupling rest on a further run, with no atom moved. All the others leave it out.", "The hull is built from a list of measured and predicted phases of these elements, in the same method. Most of those were relaxed by a learned potential and then loosely by DFT, which in a few left the potential's cell as it was.", "In our tests the cohesive energies of 22 transition metals missed by 0.4 eV per atom on average, and a compound carries its elements' errors in proportion.", "A label such as Te1 counts that element's sites, in the structure's order.", "The formation energy is relative to ω-Zr (lower in r²SCAN+rVV10 than its usual form) and trigonal Te.", "Our list of phases has no other structure of this formula, so none was compared."], "caution": "Some of these results are doubtful; see the notes after them.", "values": {"formation_energy_eV_per_atom": -0.573, "energy_above_hull_meV_per_atom": 0, "cohesive_energy_eV_per_atom": 3.66, "band_gap_eV": 0.0, "states_at_fermi_level_per_eV_per_atom": 0.03, "unenhanced_sommerfeld_coefficient_mJ_per_K2_per_mol_of_atoms": 0.06, "density_g_per_cm3": 5.95, "volume_Å3_per_atom": 33.9, "magnetic_order": "none", "formation_energy_with_spin_orbit_eV_per_atom": -0.568, "band_gap_with_spin_orbit_eV": 0.0, "states_at_fermi_level_with_spin_orbit_per_eV_per_atom": 0.016, "dimensions_of_bonding": 2, "is_polar": false, "nearest_neighbours_Å": {"Te–Te": 2.75, "Zr–Te": 2.96}, "neighbours": {"Zr": "8 Te (4 at 2.96, 2 at 2.98 and 2 at 3.00 Å)", "Te1": "2 Zr at 3.00 Å and 4 Te at 3.29 Å", "Te2": "4 Te (2 at 2.93 and 2 at 3.29 Å) and 1 Zr at 2.98 Å", "Te3": "1 Te at 2.75 Å and 2 Zr at 2.96 Å"}, "lowest_mixture_of_other_formulas": [{"formula": "ZrTe3", "space_group": "P2_1/m", "share_of_atoms": 0.667, "formation_energy_eV_per_atom": -0.831, "structure_is_from": "the Materials Project"}, {"formula": "Te", "share_of_atoms": 0.333}], "energy_above_that_mixture_meV_per_atom": -19}, "measured": ["Measured: band gap 0.01 eV (orthorhombic Cmcm, single crystal, 2 K, magneto-optical transmission).", "Measured: density 6.079 g/cm³ (298 K, pycnometry).", "Measured: density 6.102 g/cm³ (X-ray lattice constants).", "Measured: optical gap 0.07 eV (single crystal, sample B, sample-dependent absorption onset, optical conductivity)."], "structure": {"cell": {"a": 4.022, "b": 14.792, "c": 13.675}, "sites": [["Zr", "4c", 0, 0.1821, 0.25], ["Te", "4c", 0, 0.8324, 0.25], ["Te", "8f", 0, 0.2888, 0.0656], ["Te", "8f", 0, 0.4319, 0.6493]], "relaxed_in": "r²SCAN+rVV10", "before_relaxation": {"source": "a calculated one from the Materials Project", "space_group": "Cmcm", "cell": {"a": 4.049, "b": 15.323, "c": 13.819}, "sites": [["Zr", "4c", 0, 0.1838, 0.25], ["Te", "4c", 0, 0.8283, 0.25], ["Te", "8f", 0, 0.2863, 0.0652], ["Te", "8f", 0, 0.4271, 0.6506]]}}, "notes_on_the_results": {"notes": ["The states at the Fermi level are averaged over about 0.1 eV. Its bands overlap so little that this average may be what gives it most of them, so they and the Sommerfeld coefficient are only rough.", "Through its 8 Te, Zr shares faces with 2 Zr.", "The strongest bonds, judged by their lengths, form layers, and the shortest contact between those is Te–Te at 4.25 Å.", "The relaxed crystal is itself among the listed phases, one from the Materials Project, and the Materials Project or the COD lists a sample in its space group.", "No moments survive from a start with parallel spins.", "Any gap is under 0.05 eV, as the valence and conduction bands touch or nearly do. They are at most 0.01 eV apart.", "With spin–orbit coupling any gap is at most 0.03 eV.", "Its bands, in r²SCAN+rVV10, touch or overlap only slightly, and that functional can close a real gap."]}, "run_times": {"relaxation_and_ground_state": ["r²SCAN+rVV10 single point, 4 runs (12 atoms): from 6 s (40 k-points, light settings) to 37 s (24 k-points, spin-polarised) on 4 vCPUs, summing to 89 s.", "r²SCAN+rVV10 relaxation, 2 runs (12 atoms, 96 k-points): 15 s (9 steps) and 18 s (2 steps) on 16 vCPUs.", "r²SCAN+rVV10 single point with band energies, 3 runs (12 atoms, 80 k-points): from 6 s (bands at 36 k-points) to 9 s (bands at 85 k-points) on 16 vCPUs (AMD EPYC), summing to 22 s.", "r²SCAN+rVV10 single point with density of states (12 atoms, 81 k-points, 648-point k-mesh for the density of states): 16 s on 16 vCPUs (AMD EPYC).", "r²SCAN+rVV10+SOC single point with density of states (12 atoms, 81 k-points, 648-point k-mesh for the density of states): 4.0 min on 16 vCPUs (AMD EPYC).", "r²SCAN+rVV10+SOC single point with band energies (12 atoms, 81 k-points, bands at 11 k-points): 14 s on 16 vCPUs (AMD EPYC).", "Together these used 92 vCPU-minutes."]}}